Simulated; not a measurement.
{"formula": "Sr4RhTaO8", "space_group": "Cmmm", "property": "point defect", "of": {"defect": "Ta vacancy"}, "method": {"name": "r²SCAN supercell at one k-point, searched from several starting structures in PBEsol, corrected for its size, and set against HSE06's band edges", "program": "VASP 6.6.1, with our DFT code for the band edges and the permittivity, our DFT code for the search for higher spins, and pydefect 0.10.1 for the correction"}, "notes": ["Charges from +1 to −5 were calculated, in a supercell of 84 atoms whose images lie 11.1 Å apart. There, at one mean-value k-point, away from Γ, VASP relaxed 37 defect structures with PBEsol, and then, with r²SCAN, the best at each charge that the defect held. A relaxation stops, often at its first step in the second functional, once it is predicted to gain under 4 meV more in the first or 8 meV in the second, and that gain is counted. One that runs out of steps may have up to 50 meV left. The size correction (after Kumagai and Oba) uses a static permittivity of 13 to 21 by axis.", "The remaining notes are on the crystal's structure and ground state.", "In our tests on compounds of Rh, Ir, Pd, Pt or Au with oxygen or a halogen, the gap in r²SCAN was typically 30 to 50% narrower than HSE06's, which may itself be too wide."], "caution": "Some of these results are doubtful; see the notes after them.", "values": {"host_band_gap_eV": 3.5, "stable_charges": null, "transition_levels": [{"charges": "-1/-2", "above_valence_band_eV": null, "below_conduction_band_eV": null}, {"charges": "-2/-3", "above_valence_band_eV": null, "below_conduction_band_eV": null}, {"charges": "-3/-4", "above_valence_band_eV": null, "below_conduction_band_eV": null}, {"charges": "-4/-5", "above_valence_band_eV": null, "below_conduction_band_eV": null}], "formation_energy_with_fermi_level_at_valence_band_top_eV": {"-1": null, "-2": null, "-3": null, "-4": null, "-5": 9.29}, "formation_energy_with_fermi_level_in_mid_gap_eV": null, "growth_for_these_energies": {"favours_the_defect": "most", "chemical_potentials_from_elements_at_0_K_eV": {"Ta": -9.96}, "in_equilibrium_with": ["O₂ gas at 1000 K and 1 bar", "solid Sr₄RhO₆ from the Materials Project"]}, "opposite_growth": {"chemical_potentials_from_elements_at_0_K_eV": {"Ta": -7.23}, "in_equilibrium_with": ["elemental Rh", "solid Sr₆Ta₂O₁₁ (structure by analogy)", "solid Sr₄Ta₂O₉ from Alexandria"], "adds_to_formation_energy_eV": 2.73}, "unpaired_electrons": {"-2": 3, "-3": null, "-4": 1, "-5": 0}}, "structure": {"cell": {"a": 5.574, "b": 12.697, "c": 5.568}, "sites": [["Sr", "4i", 0, 0.3524, 0], ["Sr", "4j", 0, 0.1453, 0.5], ["Rh", "2a", 0, 0, 0], ["Ta", "2c", 0.5, 0, 0.5], ["O", "4i", 0, 0.1642, 0], ["O", "4j", 0, 0.34, 0.5], ["O", "8o", 0.2529, 0, 0.2539]], "relaxed_in": "r²SCAN", "starting_structure": "a guess, made by putting other elements into another crystal's structure, and relaxing or resizing it with learned potentials"}, "ground_state": {"method": "r²SCAN", "program": "our DFT code", "energy_above_hull_meV_per_atom": 0, "magnetic_order": "none"}, "notes_on_the_results": {"notes": ["Aligned by the mean electrostatic potential, HSE06's valence-band top lies 0.96 eV below r²SCAN's, and its conduction-band bottom 0.68 eV above r²SCAN's, whose gap is 1.86 eV with the supercell's settings. These values leave out spin–orbit coupling, which hardly changes the ground state's gap. Unless it is said below, a deep level stays put while those edges move, so its depth changes by that edge's shift.", "The level (−1/−2) isn't given: a further hole may well be held like the one before it, but this method can't show how deeply.", "At a charge of −5, its 6 nearest O (at first 1.94 to 2.03 Å away) move by 0.1 to 0.3 Å outwards. At a charge of −4, with one unpaired electron and 57% of the atoms' spin on four Rh, its 6 nearest O (at first 1.94 to 2.03 Å away) move by 0.1 to 0.3 Å outwards. At a charge of −3, with two unpaired electrons and 61% of the atoms' spin on four Rh, its 6 nearest O (at first 1.94 to 2.03 Å away) move by 0.1 to 0.3 Å outwards. At a charge of −2, with three unpaired electrons and 61% of the atoms' spin on four Rh, its 6 nearest O (at first 1.94 to 2.03 Å away) move by 0.1 to 0.3 Å outwards. At a charge of 0, with one unpaired electron and 59% of the atoms' spin on three Rh, one O atom nearby moves 1.2 Å, and then has 1 O at 1.56 Å.", "Where a closed shell's last filled and first empty orbitals lay close in energy and were at least partly localised, our DFT code relaxed it in r²SCAN both without spin and as a triplet. For the charge of −3, where they lay 0.07 eV apart, the triplet was then relaxed in VASP too, and there it lies 0.12 eV lower than the closed shell, and so takes its place. So the spin at −3 is unsure in r²SCAN. No state with opposed spins and no net moment was sought.", "The following capture's numbers are only for information, and aren't settled, since the energy of one of its two charges isn't. At a charge of −3 the defect can capture an electron from the conduction-band bottom, which frees 1.80 eV. The atoms then move, and give 0.31 eV to phonons, so the emission peaks at 1.49 eV. Of that relaxation, 0.22 eV is the correction for the cell's size, mostly for the ions' polarisation beyond it. The motion and its forces are only those within the cell. By the forces that set off that motion, the phonons' mean energy is 67 meV, and so the Huang–Rhys factor is 4.5. That makes the band 0.34 eV wide at half its height in the cold, and 0.36 eV at 300 K. The two states' parabolas cross 1.8 eV up, which is the classical barrier to capture without light. Any error in HSE06's gap passes into these energies. Stiff modes rule the phonons' mean energy, so the Huang–Rhys factor is a lower bound. The electron is taken from its band's edge, though by this method it first traps itself in this crystal, by 0.29 eV, which would lower the zero-phonon line by as much. In our tests in GaN, this method's emission peaks were 0.15 to 0.9 eV too low.", "At a charge of 0 and −1 at least one starting structure didn't settle, or rearranged the whole cell, and is left out. At a charge of −3 or above, the vacancy's holes can bond the anions around it in many ways. So further starting structures brought those anions together, or moved one towards the empty site. The most promising new structures, if any, were also relaxed in r²SCAN, and count where it finds them clearly lower. A still lower one isn't ruled out. At a charge of −5 the correction for the cell's size is 3.5 eV. It takes the charge as a point, and hasn't been tested here at so high a charge, so what rests on that state is less sure than usual.", "This method gives each carrier all of its band edge's move from r²SCAN to HSE06, or none of it, though a carrier may really take a part. Carriers that several atoms near the defect share are given none, which may leave the calculated state too low at a charge of 0, −2, −3 and −4. So the energy at a charge of 0, −2, −3 or −4 turns on that, and isn't settled. That leaves the list of stable charges, the formation energy in mid-gap and the levels (0/−1), (−1/−2), (−2/−3), (−3/−4) and (−4/−5) unsettled.", "These further numbers aren't settled. By r²SCAN's own states, at 0, −1, −2, −3, −4 and −5, (−1/−2) lies 0.81 eV inside the valence band.", "With the Fermi level at the conduction-band bottom, Rh on Ta's site and a distant vacancy of Rh together seem to cost less, so there this vacancy may turn into such a pair. Whether a charge more positive than −1 is stable isn't known, since that turns on an energy that this method can't give.", "These numbers aren't settled, and are only for information. The charges that came out stable are 0, −1, −2, −3, −4 and −5. With the Fermi level at the valence-band top, the formation energy came out at 3.64 eV at a charge of 0, 3.70 eV or less at −1, 3.95 eV at −2, 5.48 eV at −3 and 7.18 eV at −4. A bound isn't a run's energy, but that of the next charge with a weakly bound carrier added. Counted from the valence-band top, the runs put the level (−2/−3) at 1.53 eV, the level (−3/−4) at 1.70 eV and the level (−4/−5) at 2.11 eV. In mid-gap the formation energy came out at 0.19 eV.", "O₂ is taken as no richer than at 1000 K and 1 bar, and all else is at 0 K. With the Fermi level less than 1.64 eV below the conduction-band bottom its energy is below zero, so it would form until it had pushed the Fermi level back.", "The size correction reaches 3.5 eV, so the energy at a charge of −3, −4 and −5 is less sure. Each charge's spin was chosen at a k-point that splits degenerate levels, and in PBEsol unless another came close there or a triplet was run as above, so a higher one may be the true one. Only the nearest neighbours are listed, so longer bonds may be left out. In such a compound of Rh and Ta, HSE06's gap may be too wide as well as too narrow, and the levels' depths err with it. The edges' error also passes into the formation energies of charged states, and of those with a shallow or localised carrier."], "on_the_method": {"known_error": "This sort of defect wasn't checked systematically, but donors' levels deeper than 0.1 eV were 0.4 eV from measured ones on average, and anion vacancies' 0.6 eV; formation energies were 0.5 eV off for Schottky and Frenkel pairs, nearly all in halides, and a like calculation of neutral oxygen vacancies was 0.8 eV off."}}, "run_times": {"this_property": ["Our DFT code, r²SCAN single point (14 atoms, 48 k-points): 13 s on 4 vCPUs (Intel Xeon).", "Our DFT code, HSE06 single point with band energies (14 atoms, 48 k-points, bands at 3 k-points): 2.2 min on 16 vCPUs (Intel Xeon).", "Our DFT code, r²SCAN single point with band energies (14 atoms, 162 k-points, bands at 4 k-points): 22 s on 4 vCPUs (Intel Xeon).", "Our DFT code, r²SCAN DFPT Γ-point phonons, permittivity and Born charges with their ground state (14 atoms, 96 k-points, further k-points of its own for the field's response): 52 s on 16 vCPUs (AMD EPYC).", "pydefect, finite-size charge corrections, 52 runs: 2 to 5 s each on 4 vCPUs, summing to 2.1 min.", "Our DFT code, r²SCAN relaxation of a supercell's atoms, to compare its spins, 2 runs (83 atoms, 1 k-point): 92 s (2 steps) and 9.0 min (spin-polarised, 5 steps) on 4 vCPUs (Intel Xeon).", "Its runs, timed or not, include those on the perfect crystal, and any on an element, but not those behind its hull of competing phases."]}}